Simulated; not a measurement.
{"formula": "Sr2NbMoO6", "space_group": "Fm-3m", "property": "refractive index and optical absorption", "method": {"name": "r²SCAN+U by independent particles, moved to HSE06's gap, without excitons, local fields, phonons or spin–orbit coupling", "program": "dft", "known_error": "We have no test on magnets, and in our tests on 54 other crystals with direct gaps over 1.2 eV, it missed the refractive index measured below the gap by 3% on average."}, "notes": ["In a magnet one shift for all transitions is crude, and those within an ion's own shell, which colour many such crystals, are missing. Its magnetic order, with its orbitals, has less symmetry than the given structure, and so adds to any difference between polarisations. Domains, or warmth, would average that part out.", "The onsets share the error of HSE06's gap. In our one test on a magnet of a 4d or 5d metal HSE06's gap was about 2 eV wider than the measured one, and in 44 magnetic insulators of 3d metals it missed by 0.7 eV on average.", "The remaining notes are on the crystal's structure and ground state.", "The gap in r²SCAN+U may be too narrow, but a U on Mo or W can also open a gap in a crystal that is really a metal.", "r²SCAN+U can choose the wrong magnetic order, or give one to a crystal that really has none."], "caution": "Some of these results are doubtful; see the notes after them.", "values": {"refractive_index_at_long_wavelengths": 2.47, "electronic_permittivity": 6.11, "refractive_index_at_589_nm": 3.17, "abbe_number": null, "onset_of_direct_absorption_at_1_per_μm_eV": 2.25, "onset_above_band_gap_eV": 1.31, "onset_of_direct_absorption_at_10_per_μm_eV": 2.37, "direct_absorption_at_589_nm_per_μm": 0.14, "efficiency_of_an_ideal_solar_cell_0.5_μm_thick_by_direct_absorption_percent": 6.3}, "structure": {"cell": {"a": 8.093}, "sites": [["Sr", "8c", 0.25, 0.25, 0.25], ["Nb", "4a", 0, 0, 0], ["Mo", "4b", 0.5, 0.5, 0.5], ["O", "24e", 0.2439, 0, 0]], "relaxed_in": "r²SCAN+U (U = 2.7 eV on Mo)", "starting_structure": "a calculated one from the Alexandria database"}, "ground_state": {"method": "r²SCAN+U", "program": "dft", "energy_above_hull_meV_per_atom": 21, "magnetic_order": "antiferromagnetic"}, "notes_on_the_results": {"notes": ["Every transition is moved down by 0.26 eV, which makes the least direct gap 1.50 eV, as in HSE06. The band gap in HSE06 is 0.94 eV, and without phonons nothing is absorbed between the two.", "The transition across r²SCAN+U's least direct gap is weak: its Kane energy 2|p|²/m is 0.04 eV, as a mean over polarisations. That is summed over the 2 transitions within about 0.03 eV of the lowest. The first transition at that point whose mean Kane energy is 1 eV or more lies 0.89 eV higher.", "Direct absorption that is under 1 per μm, but can still matter in a thick piece, begins at the least direct gap of 1.50 eV.", "Some polarisation reaches 1 per μm at 2.24 eV, and at 2.34 eV all of them do, a spread of 0.10 eV.", "Up to 8 eV, the mean ε₂, smoothed by 0.1 eV, has peaks of 16 at 2.5 eV, 6.7 at 5.3 eV and 5.5 at 6.5 eV.", "Light of 589 nm lies above the direct gap, so the index there is the real part of a complex one, which we haven't tested and which can change fast with the wavelength. The mean index doesn't rise from 656 nm to 486, where it is 2.89 and 2.54, so it has no Abbe number.", "Sunlight (AM1.5G) offers 51.5 mA/cm² above the band gap of 0.94 eV, of which a film 500 nm thick on a mirror, with no reflection at its front, absorbs 11.1 by direct transitions. With only the radiative loss of a perfect absorber with that gap, a film's efficiency would be 6.3%. With so indirect a gap a real film also absorbs with a phonon's help, as silicon does, and could be far more efficient.", "The order of its spins splits polarisations that the given structure makes alike, so the spread of the onsets is unsure, and the birefringence may owe something to that order.", "HSE06 can hold up moments and open a false gap in a compound of a 4d or 5d metal that is really a metal, as many ruthenates and molybdates are.", "The remaining notes are on the crystal's structure and ground state.", "The crystal lies 21 meV per atom above another structure of this formula, one from Alexandria in space group P2_1/c."]}, "run_times": {"this_property": ["HSE06 single point with band energies (20 atoms, 32 k-points, bands at 1 k-point, spin-polarised): 37 s on 16 vCPUs (Intel Xeon).", "PBEsol+U single point (20 atoms, 8 k-points, spin-polarised): 6 s on 4 vCPUs (Intel Xeon).", "HSE06 single point (20 atoms, 32 k-points, spin-polarised): 37 s on 16 vCPUs (Intel Xeon).", "r²SCAN+U single point with independent-particle optics (20 atoms, 150 k-points, 75-point k-mesh for the optics, 182 bands, k·p interpolation between the k-points, spin-polarised): 63 s on 16 vCPUs (Intel Xeon).", "r²SCAN+U single point with independent-particle optics (20 atoms, 150 k-points, 1 k-point for the optics, 69 empty bands, spin-polarised): 25 s on 16 vCPUs (Intel Xeon).", "Together these used 44 vCPU-minutes."]}}